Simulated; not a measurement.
{"formula": "EuFe2P2", "space_group": "I4/mmm", "property": "band gap", "method": {"name": "HSE06, without phonons or spin–orbit coupling", "program": "dft", "known_error": "In our tests HSE06 closed several narrow gaps, of up to 0.3 eV, and an optical one of 0.75 eV. A zero can also be false where the real crystal has a lower symmetry."}, "notes": ["The run keeps the crystal's symmetry, so it could miss a gap that needs orbitals or charges to order.", "The remaining notes are on the crystal's structure and ground state.", "r²SCAN can make the volume of a compound of divalent Eu 5% too small.", "r²SCAN puts europium's filled 4f states too high, which often closes a gap.", "In square sheets of Fe in tetrahedra, r²SCAN gives moments that are too large, and often a gap. Real crystals with such sheets are mostly metals, with smaller moments or, as in FeSe and LiFeAs, no magnetic order.", "r²SCAN can give a metal moments that are too large, or that the real one lacks, and can choose the wrong order."], "caution": "The crystal's structure or ground state is in some doubt; see the notes after the results.", "values": {"band_gap_eV": 0.0}, "measured": ["Measured: band gap 0 eV (metallic, no gap)."], "structure": {"cell": {"a": 3.811, "c": 11.41}, "sites": [["Eu", "2a", 0, 0, 0], ["Fe", "4d", 0, 0.5, 0.25], ["P", "4e", 0, 0, 0.3576]], "relaxed_in": "r²SCAN", "starting_structure": "a calculated one from the Materials Project"}, "ground_state": {"method": "r²SCAN", "program": "dft", "energy_above_hull_meV_per_atom": 0, "band_gap_eV": 0.0, "magnetic_order": "antiferromagnetic"}, "notes_on_the_results": {"notes": ["The remaining notes are on the crystal's structure and ground state.", "In its magnetic order, a distortion strains the crystal by up to 1.2%, which is averaged out in the structure that is given."]}, "run_times": {"this_property": ["HSE06 single point with band energies, 2 runs (10 atoms, 5×5×5 k-mesh, bands at 16 k-points, spin-polarised): 9.5 to 13 min each on 16 vCPUs (AMD EPYC).", "PBEsol+U single point, 2 runs (10 atoms, 20 k-points, spin-polarised): 6 to 9 s each on 4 vCPUs (AMD EPYC).", "PBEsol+U search for the lowest filling of the orbitals (10 atoms, 20 k-points, spin-polarised, light settings): 25 s on 4 vCPUs (AMD EPYC).", "Together these used 6.0 vCPU-hours."]}}